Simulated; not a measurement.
{"subject": "A step of wet etching: the Si–As bond of SiH₂(OH)–AsH₂, attacked in water by H₃O⁺ (hydrolysis), with 3 further water molecules", "context": "The cluster is a free molecule that stands for one site of arsenic-doped silicon, with no lattice to hold it. The etchant is met in acid baths. Clusters and etchants are crossed systematically, so this needn't be a workable etch, and one step's rate isn't a film's etch rate.", "cluster_smiles": "O[SiH2:1][AsH2:2]", "etchant_smiles": "[OH3+:3]", "numbered_atoms": "1 is the centre, 2 leaves it, and 3 or an atom like it attacks. Protons on N, O, S and halogens are free to move, so the names are of the starting forms.", "total_charge": 1, "method": {"search": "A learned potential (OrbMol-v2), with a correction for the solvent that we fitted to DFT, searched at random for the complexes, intermediates and saddles, with protons passing directly or by way of the other molecules. It kept only paths on which the named etchant breaks the named bond, though a water may bind the centre too, and which leave the cluster's other bonds whole. So an attack by another of the molecules, on another bond or on a capping group may be faster. Most of that search ran on a quicker network that we taught to copy the potential, which then refined the lowest. All structures are closed shells, so no path by way of radicals, or of the solid's own electrons and holes, was searched.", "structures_and_vibrations": "B3LYP-D4 in PySCF, in a C-PCM continuum of water with SMD's radii (but at least 2 Å for metals), then converged the lowest candidates, followed each saddle downhill to both its ends by relaxations in short steps, and gave the vibrations, by differences of its forces. Its basis is def2-SVP on H to F, and def2-TZVP on heavier atoms without the main groups' f functions, with diffuse functions on N, chalcogens and halogens. Every structure, vibration and energy here is from DFT or beyond. ", "energies": "Final energies are single points by PySCF, in the def2-TZVPD basis with density fitting, in SMD's continuum of water at 25 °C, with SMD18's radii for Br and I and at least 2 Å for each metal. Elements past Kr have def2's scalar-relativistic core potentials, and there is no other relativity, no spin–orbit coupling and no counterpoise correction. The second continuum is C-PCM, with 1.2 times the van der Waals radii (1.32 Å for H, and at least 2.4 Å for metals) and no surface tensions. The values in a vacuum are on the same structures. There most ions with two or more negative charges don't bind their last electrons, which only the basis holds in. CCSD(T) is a composite estimate of its basis limit in a vacuum, with ωB97M-V's solvation energy added: Hartree–Fock in quadruple zeta, MP2's correlation extrapolated from triple and quadruple zeta (both by PySCF), and Psi4's DLPNO-CCSD(T) less its local MP2 in triple zeta, with its normal cut-offs, but for a tight one on pairs and looser ones on triples. The bases are jun-cc-pV(n+d)Z for H, B to F and Al to Cl, cc-pwCVnZ for the d block, and aug-cc-pwCVnZ less its highest diffuse shell for the heavier p block, with core potentials from Cu on. The d block's outer cores and the heavier p block's d shells are correlated, and other cores are frozen. On 14 small reactions of ours, the local approximation was 0.014 eV (0.6% of their mean size) from canonical CCSD(T) on average, and at most 0.04 eV (3%), and bound every complex a little too weakly.", "charges_and_bond_orders": "Charges, Wiberg's bond orders (both in intrinsic atomic orbitals) and frontier levels are ωB97M-V's in SMD. Atoms are numbered by their lines in that point's own structure, and angles are in degrees.", "free_energies": "A free energy adds to each method's energy the zero-point and thermal terms of a rigid rotor and harmonic oscillator, with Grimme's free-rotor entropy for soft modes, at 1 mol/L. Each state is the lowest arrangement that was found for it, with no symmetry number or entropy of conformers, so values are for one bond. Changes of conformer and of hydrogen bonds, the moves of protons away from an intermediate's centre or within the reactants' and products' complexes, and a metal's uptake of water are all taken to be fast.", "barriers_and_rates": "The barrier is the largest rise in free energy along the path, from the separate reactants, their complex, or any intermediate that is reached before that rise's top. B3LYP-D4, with estimated thermal terms, judges which minima off the path are so reached. But where such a minimum seemed deep enough to raise the barrier, and its way in lay within about 30 kJ/mol of that top, ωB97M-V at 25 °C settles it for all methods. Every method's barrier is along the path that is lowest by ωB97M-V, which needn't be its own lowest. Rates are Eyring's, with no tunnelling or recrossing. The continuum is that of pure water at 25 °C at every temperature, which is a rough stand-in for a hot or concentrated bath, and its own entropy is counted in the energy. Bringing molecules together costs a gas's entropy here, so a barrier from the separate reactants probably grows too fast with temperature, by roughly 15 kJ/mol in 100 K, and these rates give no reliable activation energy."}, "known_errors": "These calculations missed their check against measurements, in every method. On 31 measured rates of molecules in water, ωB97M-V's barriers are 13 kJ/mol (17%) off on average, which is over a hundredfold in rate. It orders 49 of 53 clearly different pairs of molecules' rates rightly, but its differences are about as far off as the measured ones are large. Against 19 etch rates of Si, Ge and their compounds, each taken as one site's barrier, it's 27 kJ/mol (30%) off, and orders only 16 of 21 clear pairs rightly, so it doesn't predict selectivities. Its 22 activation energies are 30 kJ/mol (51%) too low on average. No molecule tested an oxidation, fluoride's attack on Si, or any bond of Si or Ge but Si–O, and nothing tested HfO₂, ZrO₂, a low-k film or any III–V compound but AlN. H₃O⁺ has to stay beside the bond, and one of its own few waters attacks, so its barrier is probably higher than in a bath. Water's own path also runs in such a bath, so a barrier above water's doesn't mean that this etchant slows the step. In our own tests, three new searches in place of the one, with an earlier and less thorough way of following them up, moved 102 barriers by 4 kJ/mol (6%) on average, 13 of them by over 10, and by at most 26. Converging and vibrating the structures again in a triple-zeta basis on every atom moved 21 smaller cases' barriers by 1.2 kJ/mol (1.4%) on average, and by at most 4. The forces leave out the grid's response. Adding it, on a finer grid, moved 34 structures' free energies by 0.3 kJ/mol on average (0.4% of a typical barrier), and by at most 3.", "separate_reactants": {"about": "The zero of every level is the cluster alone at 1 mol/L, and the etchant together with its waters at 1 mol/L, each in the continuum.", "cluster": {"centre": "Si2", "centre's_charge": 0.97, "centre's_neighbours": [{"atoms": "Si2–As3", "group": "AsH₂, which leaves", "length_ang": 2.373, "bond_order": 0.99, "charge": -0.09}, {"atoms": "Si2–O1", "group": "OH", "length_ang": 1.666, "bond_order": 0.74, "charge": -0.91, "hydrogen_bonds_accepted": 0, "angle_from_the_leaving_atom": 115}, {"atoms": "Si2–H5", "group": "H", "length_ang": 1.487, "bond_order": 0.89, "charge": -0.18, "angle_from_the_leaving_atom": 108}, {"atoms": "Si2–H6", "group": "H", "length_ang": 1.481, "bond_order": 0.92, "charge": -0.17, "angle_from_the_leaving_atom": 110}], "highest_filled_eV": -9.138, "lowest_empty_eV": 1.042}, "etchant_with_its_waters": {"molecules": "H₃O⁺ + 3 H₂O", "highest_filled_eV": -12.24, "imaginary_modes_counted_as_real_per_cm": ["30i"]}}, "mechanism": "associative: the centre takes a new group, and the bond breaks afterwards", "lowest_path_found": [{"point": "the reactants' complex", "molecules": "AsSiH₅O + H₃O⁺ + 3 H₂O", "energy_without_thermal_terms_by_ωB97M-V_kJ_per_mol": -31.5, "centre": "Si2", "centre's_charge": 0.97, "centre's_neighbours": [{"atoms": "Si2–As3", "group": "AsH₂, which leaves", "length_ang": 2.379, "bond_order": 0.96, "charge": -0.09}, {"atoms": "Si2–O1", "group": "OH", "length_ang": 1.667, "bond_order": 0.74, "charge": -0.9, "hydrogen_bonds_accepted": 1, "angle_from_the_leaving_atom": 110}, {"atoms": "Si2–H9", "group": "H", "length_ang": 1.481, "bond_order": 0.91, "charge": -0.16, "angle_from_the_leaving_atom": 113}, {"atoms": "Si2–H10", "group": "H", "length_ang": 1.486, "bond_order": 0.91, "charge": -0.17, "angle_from_the_leaving_atom": 108}]}, {"point": "saddle 1", "what": "Between the two ends of its descents, H13 moves from O4 to O6 and H19 moves from O6 to As3.", "unstable_mode_per_cm": "825i", "that_mode_mostly_changes": ["O6–H19", "As3–H19"], "free_energy_at_25_C_kJ_per_mol": {"ωB97M-V": 87.9, "PBE0-D3(BJ)": 73.9, "r²SCAN-D4": 72.8, "LC-ωPBE-D3(BJ)": 76.9, "CCSD(T)": 93.3, "ωB97M-V in C-PCM": 94.6}, "energy_without_thermal_terms_by_ωB97M-V_kJ_per_mol": 32.6, "centre": "Si2", "centre's_charge": 1.03, "centre's_neighbours": [{"atoms": "Si2–As3", "group": "AsH₃, which leaves", "length_ang": 2.388, "bond_order": 0.87, "charge": 0.22}, {"atoms": "Si2–O1", "group": "OH", "length_ang": 1.642, "bond_order": 0.79, "charge": -0.91, "hydrogen_bonds_accepted": 1, "angle_from_the_leaving_atom": 108}, {"atoms": "Si2–H9", "group": "H", "length_ang": 1.476, "bond_order": 0.93, "charge": -0.14, "angle_from_the_leaving_atom": 109}, {"atoms": "Si2–H10", "group": "H", "length_ang": 1.48, "bond_order": 0.91, "charge": -0.15, "angle_from_the_leaving_atom": 106}], "other_changing_bonds": [{"atoms": "As3–H19", "length_ang": 1.666, "bond_order": 0.67}, {"atoms": "O6–H19", "length_ang": 1.388, "bond_order": 0.27}]}, {"point": "intermediate 1", "what": "an intermediate with the bond whole", "molecules": "AsSiH₆O⁺ + 4 H₂O", "free_energy_at_25_C_kJ_per_mol": {"ωB97M-V": 64.0, "PBE0-D3(BJ)": 61.1, "r²SCAN-D4": 63.1, "LC-ωPBE-D3(BJ)": 52.8, "CCSD(T)": 68.2, "ωB97M-V in C-PCM": 79.7}, "energy_without_thermal_terms_by_ωB97M-V_kJ_per_mol": 8.5, "centre": "Si2", "centre's_charge": 1.07, "centre's_neighbours": [{"atoms": "Si2–As3", "group": "AsH₃, which leaves", "length_ang": 2.412, "bond_order": 0.81, "charge": 0.46}, {"atoms": "Si2–O1", "group": "OH", "length_ang": 1.626, "bond_order": 0.82, "charge": -0.9, "hydrogen_bonds_accepted": 1, "angle_from_the_leaving_atom": 108}, {"atoms": "Si2–H9", "group": "H", "length_ang": 1.476, "bond_order": 0.91, "charge": -0.14, "angle_from_the_leaving_atom": 104}, {"atoms": "Si2–H10", "group": "H", "length_ang": 1.473, "bond_order": 0.93, "charge": -0.13, "angle_from_the_leaving_atom": 105}]}, {"point": "held point 1", "what": "No lower saddle was found for this part, in which Si2–O7 forms. In its place this is the structure relaxed with Si2–O7 held apart, from which DFT falls to the bonded side when it's let go.", "force_left_on_that_bond_eV_per_ang": 0.04, "free_energy_at_25_C_kJ_per_mol": {"ωB97M-V": 62.7, "PBE0-D3(BJ)": 65.0, "r²SCAN-D4": 65.7, "LC-ωPBE-D3(BJ)": 53.4, "CCSD(T)": 66.8, "ωB97M-V in C-PCM": 79.1}, "energy_without_thermal_terms_by_ωB97M-V_kJ_per_mol": 17.9, "note": "By ωB97M-V, with the thermal terms, it lies under a neighbouring minimum, and so is no barrier from that side.", "centre": "Si2", "centre's_charge": 1.07, "centre's_neighbours": [{"atoms": "Si2–As3", "group": "AsH₃, which leaves", "length_ang": 2.418, "bond_order": 0.79, "charge": 0.46}, {"atoms": "Si2–O1", "group": "OH", "length_ang": 1.622, "bond_order": 0.84, "charge": -0.92, "hydrogen_bonds_accepted": 0, "angle_from_the_leaving_atom": 107}, {"atoms": "Si2–O7", "group": "OH₂", "length_ang": 3.369, "bond_order": 0, "charge": -0.76, "hydrogen_bonds_accepted": 1, "angle_from_the_leaving_atom": 174}, {"atoms": "Si2–H9", "group": "H", "length_ang": 1.472, "bond_order": 0.92, "charge": -0.13, "angle_from_the_leaving_atom": 103}, {"atoms": "Si2–H10", "group": "H", "length_ang": 1.474, "bond_order": 0.91, "charge": -0.15, "angle_from_the_leaving_atom": 103}]}, {"point": "intermediate 2", "what": "an adduct", "molecules": "AsSiH₈O₂⁺ + 3 H₂O", "free_energy_at_25_C_kJ_per_mol": {"ωB97M-V": 35.2, "PBE0-D3(BJ)": 43.8, "r²SCAN-D4": 41.7, "LC-ωPBE-D3(BJ)": 33.0, "CCSD(T)": 39.2, "ωB97M-V in C-PCM": 46.4}, "energy_without_thermal_terms_by_ωB97M-V_kJ_per_mol": -13.2, "centre": "Si2", "centre's_charge": 1.22, "centre's_neighbours": [{"atoms": "Si2–As3", "group": "AsH₃, which leaves", "length_ang": 2.686, "bond_order": 0.48, "charge": 0.3}, {"atoms": "Si2–O1", "group": "OH", "length_ang": 1.651, "bond_order": 0.75, "charge": -0.88, "hydrogen_bonds_accepted": 1, "angle_from_the_leaving_atom": 88}, {"atoms": "Si2–O5", "group": "OH₂", "length_ang": 1.88, "bond_order": 0.41, "charge": -0.7, "hydrogen_bonds_accepted": 0, "angle_from_the_leaving_atom": 180}, {"atoms": "Si2–H9", "group": "H", "length_ang": 1.468, "bond_order": 0.88, "charge": -0.17, "angle_from_the_leaving_atom": 86}, {"atoms": "Si2–H10", "group": "H", "length_ang": 1.47, "bond_order": 0.88, "charge": -0.18, "angle_from_the_leaving_atom": 85}], "imaginary_modes_counted_as_real_per_cm": ["26i"]}, {"point": "saddle 2", "what": "Between the two ends of its descents, Si2–As3 breaks and H8 moves from O1 to O7.", "unstable_mode_per_cm": "20i", "that_mode_mostly_changes": ["O7–H8"], "free_energy_at_25_C_kJ_per_mol": {"ωB97M-V": 45.0, "PBE0-D3(BJ)": 53.0, "r²SCAN-D4": 50.8, "LC-ωPBE-D3(BJ)": 40.6, "CCSD(T)": 49.3, "ωB97M-V in C-PCM": 60.2}, "energy_without_thermal_terms_by_ωB97M-V_kJ_per_mol": -1.7, "centre": "Si2", "centre's_charge": 1.18, "centre's_neighbours": [{"atoms": "Si2–As3", "group": "AsH₃, which leaves", "length_ang": 2.594, "bond_order": 0.56, "charge": 0.35}, {"atoms": "Si2–O1", "group": "OH₂", "length_ang": 1.98, "bond_order": 0.34, "charge": -0.68, "hydrogen_bonds_accepted": 0, "angle_from_the_leaving_atom": 177}, {"atoms": "Si2–O6", "group": "OH", "length_ang": 1.635, "bond_order": 0.78, "charge": -0.9, "hydrogen_bonds_accepted": 1, "angle_from_the_leaving_atom": 90}, {"atoms": "Si2–H9", "group": "H", "length_ang": 1.471, "bond_order": 0.87, "charge": -0.18, "angle_from_the_leaving_atom": 90}, {"atoms": "Si2–H10", "group": "H", "length_ang": 1.471, "bond_order": 0.88, "charge": -0.17, "angle_from_the_leaving_atom": 89}], "other_changing_bonds": [{"atoms": "O7–H8", "length_ang": 3.654, "bond_order": 0}]}, {"point": "the products' complex", "molecules": "SiH₄O₂ + AsH₃ + H₃O⁺ + 2 H₂O", "energy_without_thermal_terms_by_ωB97M-V_kJ_per_mol": -87.5, "centre": "Si2", "centre's_charge": 1.39, "centre's_neighbours": [{"atoms": "Si2–As3", "group": "AsH₃, which leaves", "length_ang": 4.244, "bond_order": 0, "charge": 0.13}, {"atoms": "Si2–O1", "group": "OH", "length_ang": 1.658, "bond_order": 0.74, "charge": -0.87, "hydrogen_bonds_accepted": 1}, {"atoms": "Si2–O4", "group": "OH", "length_ang": 1.657, "bond_order": 0.74, "charge": -0.87, "hydrogen_bonds_accepted": 1}, {"atoms": "Si2–H9", "group": "H", "length_ang": 1.47, "bond_order": 0.9, "charge": -0.17}, {"atoms": "Si2–H10", "group": "H", "length_ang": 1.478, "bond_order": 0.88, "charge": -0.19}]}], "barrier": {"range_over_the_methods_kJ_per_mol": 21.8, "that_range_as_percent_of_ωB97M-V's_barrier": 25, "by_ωB97M-V_it_runs": "from the separate reactants to saddle 1", "its_parts_by_ωB97M-V_kJ_per_mol": {"energy_in_a_vacuum": 4.2, "the_continuum": 28.4, "zero_point_energy": -0.3, "thermal_enthalpy": -3.7, "minus_T_times_entropy": 59.3}, "the_same_rise_by_the_structures'_B3LYP-D4_kJ_per_mol": 71.1}, "rates": [{"celsius": 25, "barrier_by_ωB97M-V_kJ_per_mol": 87.9, "log10_of_the_rate_per_second_with_1_mol_per_L_of_etchant": {"ωB97M-V": -2.6, "PBE0-D3(BJ)": -0.2, "r²SCAN-D4": 0.0, "LC-ωPBE-D3(BJ)": -0.7, "CCSD(T)": -3.5, "ωB97M-V in C-PCM": -3.8}, "log10_of_the_dilute_rate_constant_from_the_separate_reactants_by_ωB97M-V_L_per_mol_s": -2.6}, {"celsius": 80, "barrier_by_ωB97M-V_kJ_per_mol": 98.7, "log10_of_the_rate_per_second_with_1_mol_per_L_of_etchant": {"ωB97M-V": -1.7, "PBE0-D3(BJ)": 0.3, "r²SCAN-D4": 0.5, "LC-ωPBE-D3(BJ)": -0.1, "CCSD(T)": -2.5, "ωB97M-V in C-PCM": -2.7}}, {"celsius": 160, "barrier_by_ωB97M-V_kJ_per_mol": 114.2, "log10_of_the_rate_per_second_with_1_mol_per_L_of_etchant": {"ωB97M-V": -0.8, "PBE0-D3(BJ)": 0.9, "r²SCAN-D4": 1.0, "LC-ωPBE-D3(BJ)": 0.5, "CCSD(T)": -1.5, "ωB97M-V in C-PCM": -1.6}}], "net_reaction": {"about": "That bond's reaction with the neutral reagent, between separate molecules in the continuum with no explicit water, each at 1 mol/L but for water, which is pure. Against eight measured equilibria, ωB97M-V's net reactions are 28 kJ/mol (109%) too favourable for the four in which HF replaces a borate's OH, and 6 (47%) off on average for the rest.", "smiles": "O + O[SiH2][AsH2] >> O[SiH2]O + [AsH3]", "free_energy_at_25_C_kJ_per_mol": {"ωB97M-V": -82.7, "PBE0-D3(BJ)": -67.6, "r²SCAN-D4": -78.7, "LC-ωPBE-D3(BJ)": -74.6, "CCSD(T)": -79.4, "ωB97M-V in C-PCM": -87.2}, "energy_without_thermal_terms_by_ωB97M-V_kJ_per_mol": -66.4}, "other_saddles_or_held_points": {"about": "These are the structures' own B3LYP-D4 energies, with no thermal terms, above the reactants' complex. None is on the paths above.", "list": [{"between": ["the reactants' complex", "the products' complex"], "is_a_saddle": true, "energy_kJ_per_mol": 85.0, "changing_bonds_ang": ["Si–As 2.45", "Si–O 2.16", "As–H 1.75", "O–H 1.28"]}]}, "starts_in_the_search": 9548, "doubts": ["Some of these results are doubtful; see the notes after them."], "series": ["SiH₂(OH) bound to a dopant, in which what changes is the group that leaves", "SiH₂(OH)–AsH₂ with each etchant"], "structures_ang": {"the separate cluster": ["O -0.643 0.157 1.534", "Si -0.761 0.339 -0.118", "As 1.219 -0.132 -1.340", "H -0.331 -0.695 1.877", "H -1.839 -0.531 -0.658", "H -1.136 1.759 -0.305", "H 2.106 0.590 -0.330", "H 1.386 -1.488 -0.660"], "the reactants' complex": ["O -0.106 -1.686 0.901", "Si -1.719 -1.682 0.484", "As -2.117 -0.027 -1.179", "O 0.834 0.534 2.241", "O 0.053 2.700 -1.176", "O 1.677 -1.098 -1.125", "O 1.844 1.225 -0.087", "H 0.217 -0.928 1.448", "H -2.008 -3.057 0.016", "H -2.553 -1.361 1.671", "H -1.736 -0.944 -2.334", "H -3.603 -0.353 -1.266", "H 1.459 0.399 2.972", "H 1.497 1.044 0.843", "H 0.143 1.121 2.594", "H -0.720 2.106 -1.268", "H 1.153 1.829 -0.553", "H 1.082 -1.498 -0.446", "H 2.500 -1.610 -1.092", "H 0.267 2.979 -2.081", "H 1.836 0.306 -0.562"], "saddle 1": ["O -0.499 -1.517 1.280", "Si -0.509 -2.446 -0.073", "As -0.492 -1.000 -1.973", "O 0.578 2.104 0.760", "O 1.661 -0.155 1.899", "O 1.263 1.486 -1.728", "O -1.855 0.953 1.036", "H 0.358 -1.044 1.529", "H -1.757 -3.233 -0.092", "H 0.698 -3.294 -0.196", "H -1.929 -0.641 -2.220", "H -0.183 -1.879 -3.151", "H 1.018 1.820 -0.815", "H 0.644 3.002 1.122", "H -0.362 1.810 0.895", "H 2.449 -0.434 1.408", "H 1.416 0.724 1.522", "H 0.931 2.150 -2.357", "H 0.472 0.355 -1.882", "H -1.522 0.048 1.219", "H -2.379 1.193 1.816"], "intermediate 1": ["O 1.473 -1.077 0.592", "Si 2.450 -0.368 -0.498", "As 1.248 1.478 -1.481", "O -0.523 -2.450 -0.270", "O -2.209 -0.515 -1.081", "O 0.141 0.615 2.391", "O -1.831 1.508 0.706", "H 0.687 -1.649 0.274", "H 2.806 -1.219 -1.651", "H 3.603 0.254 0.174", "H -0.019 1.045 -2.140", "H 2.050 2.184 -2.525", "H -1.202 -1.777 -0.552", "H -0.947 -2.975 0.426", "H -0.184 0.118 3.158", "H -3.145 -0.764 -1.067", "H -2.125 0.228 -0.428", "H 0.868 2.508 -0.470", "H 0.635 -0.041 1.852", "H -1.156 1.196 1.360", "H -2.622 1.701 1.232"], "held point 1": ["O 0.370 -0.799 -1.244", "Si 1.351 0.428 -0.839", "As 3.343 -0.529 0.142", "O 0.350 -1.013 2.652", "O -3.001 0.723 0.108", "O -1.441 -1.413 0.549", "O -1.488 1.920 -1.870", "H -0.321 -1.114 -0.584", "H 1.863 1.116 -2.035", "H 0.846 1.321 0.219", "H 4.339 0.502 0.568", "H 4.069 -1.427 -0.806", "H -0.142 -0.963 3.484", "H -0.335 -1.181 1.967", "H -2.091 -0.665 0.433", "H -2.489 1.203 -0.587", "H -3.025 1.326 0.867", "H 3.064 -1.357 1.353", "H -1.945 -2.236 0.454", "H -1.518 1.370 -2.669", "H -1.801 2.790 -2.163"], "intermediate 2": ["O -0.048 0.288 0.640", "Si 1.457 -0.390 0.585", "As 1.585 0.389 -1.983", "O -1.581 1.643 -1.239", "O 1.378 -0.931 2.383", "O -1.047 -0.565 3.128", "O -2.402 -0.431 -2.892", "H -0.603 0.130 1.434", "H 2.636 0.461 0.787", "H 1.645 -1.750 0.060", "H 2.904 0.095 -2.654", "H 1.441 1.845 -2.345", "H -1.005 1.201 -0.576", "H -0.982 2.224 -1.733", "H -3.370 -0.393 -2.913", "H 1.892 -1.700 2.687", "H 0.473 -0.916 2.844", "H -1.225 0.011 3.890", "H -1.664 -1.312 3.207", "H 0.651 -0.219 -2.996", "H -2.134 0.321 -2.313"], "saddle 2": ["O 0.276 -2.307 0.910", "Si 1.182 -1.075 -0.348", "As 2.377 0.437 -2.083", "O -0.728 2.176 -1.903", "O -2.321 -0.534 0.941", "O -0.171 -0.171 -0.499", "O -1.849 0.955 3.180", "H -0.230 -1.949 1.664", "H 2.197 -0.711 0.653", "H 1.436 -2.239 -1.211", "H 1.753 0.565 -3.446", "H 2.589 1.882 -1.728", "H -0.494 1.348 -1.429", "H 3.777 0.024 -2.449", "H -0.026 2.280 -2.562", "H -3.112 -0.203 0.487", "H -2.221 0.033 1.746", "H 0.794 -3.059 1.249", "H -1.003 -0.345 0.047", "H -1.634 1.880 2.976", "H -2.589 1.009 3.805"], "the products' complex": ["O 1.087 -1.243 1.150", "Si 0.642 -0.053 2.214", "As 1.629 1.055 -1.761", "O -0.128 1.213 1.471", "O -1.374 -0.457 -1.738", "O -2.484 0.892 0.085", "O -0.661 -2.556 -0.527", "H 1.862 -1.095 0.582", "H -0.370 -0.665 3.089", "H 1.842 0.447 2.915", "H 2.539 1.592 -2.855", "H 2.734 0.282 -1.056", "H -2.846 1.746 -0.201", "H -1.382 -2.974 -0.031", "H -0.047 -2.187 0.152", "H -1.119 -1.353 -1.261", "H -0.514 0.006 -1.914", "H 1.770 2.286 -0.877", "H -1.705 1.104 0.653", "H 0.398 1.832 0.937", "H -1.873 0.126 -1.028"]}, "notes_on_the_results": {"doubts": ["For saddle 2: the surface is so flat that the vibrations don't confirm it as a saddle."]}, "run_times": ["search by a learned potential (OrbMol-v2) plus a model of solvation, 2 runs (13 to 21 atoms): 310 to 1,163 s each on 16 vCPUs (AMD EPYC).", "convergence of saddles, with the descents to their ends, by B3LYP-D4 in C-PCM water, in PySCF, 6 runs (21 atoms): 282 to 2,750 s each on 8 vCPUs (AMD EPYC, Intel Xeon).", "relaxation of the lowest candidates by B3LYP-D4 in C-PCM water, in PySCF, 5 runs (21 atoms): 38 to 569 s each on 8 vCPUs (AMD EPYC, Intel Xeon).", "vibrations by B3LYP-D4 in C-PCM water, in PySCF, 7 runs (21 atoms): 372 to 510 s each on 16 vCPUs (AMD EPYC, Intel Xeon).", "def2-TZVPD single points in PySCF, in four functionals in SMD water, and in ωB97M-V also in C-PCM and a vacuum, 16 runs (3 to 21 atoms): 18 to 508 s each on 4 vCPUs (AMD EPYC, Intel Xeon).", "search by a learned potential (OrbMol-v2) plus a model of solvation, 4 runs (3 to 8 atoms): 10 to 135 s each on 4 vCPUs (AMD EPYC).", "relaxation of the lowest candidates by B3LYP-D4 in C-PCM water, in PySCF, 5 runs (3 to 13 atoms): 17 to 107 s each on 4 vCPUs (AMD EPYC, Intel Xeon).", "vibrations by B3LYP-D4 in C-PCM water, in PySCF, 5 runs (3 to 13 atoms): 7 to 149 s each on 4 vCPUs (AMD EPYC, Intel Xeon)."]}